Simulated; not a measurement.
{"formula": "CaZn2Ti8O19", "space_group": "P1", "property": "Bader charges", "method": {"name": "r²SCAN, with Bader's analysis of the density", "program": "our DFT code", "known_error": "In our tests on over 100 crystals, our DFT code's and VASP's mean charges of an element differed by 0.01 e in the median, and by about 0.3 e at most, in perchlorates, where our DFT code's match a calculation with all the electrons."}, "notes": ["Sites are numbered by element in the order of the structure's list, and are given only where an element's atoms differ by 0.05 e or more.", "A Bader charge is not an oxidation state: in a salt it's usually smaller, and in an alloy it also counts how the atoms share the space.", "Our own script averages the atoms' charges, and gives any maximum of the density on a bond between two like atoms of a non-metal or metalloid to those atoms.", "The remaining notes are on the crystal's structure and ground state.", "In a wide-gap oxide of Ti, V, Nb, Ta, Mo or W, the gap in r²SCAN is typically 0 to 15% below the measured edge of absorption, by our tests."], "values": {"mean_charges_e": {"Ca": 1.66, "Zn": 1.39, "Ti": 2.35, "O": -1.22}, "charges_of_unlike_sites_e": {"Ti1": 2.36, "Ti2": 2.32, "Ti3": 2.35, "Ti4": 2.34, "Ti5": 2.35, "Ti6": 2.37, "Ti7": 2.33, "Ti8": 2.34, "Ti9": 2.33, "Ti10": 2.34, "Ti11": 2.36, "Ti12": 2.36, "Ti13": 2.36, "Ti14": 2.36, "Ti15": 2.38, "Ti16": 2.33, "O1": -1.21, "O2": -1.25, "O3": -1.18, "O4": -1.27, "O5": -1.18, "O6": -1.26, "O7": -1.26, "O8": -1.24, "O9": -1.26, "O10": -1.25, "O11": -1.19, "O12": -1.18, "O13": -1.18, "O14": -1.18, "O15": -1.28, "O16": -1.22, "O17": -1.2, "O18": -1.27, "O19": -1.22, "O20": -1.27, "O21": -1.22, "O22": -1.27, "O23": -1.18, "O24": -1.18, "O25": -1.22, "O26": -1.18, "O27": -1.24, "O28": -1.23, "O29": -1.24, "O30": -1.25, "O31": -1.19, "O32": -1.17, "O33": -1.28, "O34": -1.21, "O35": -1.26, "O36": -1.23, "O37": -1.17, "O38": -1.18}, "mean_basin_volumes_Å3": {"Ca": 12.2, "Zn": 9.5, "Ti": 6.9, "O": 12.6}}, "structure": {"cell": {"a": 9.198, "b": 9.218, "c": 9.22, "alpha": 68.43, "beta": 68.47, "gamma": 68.54}, "sites": [["Ca", "1a", 0.0214, 0.0212, 0.0043], ["Ca", "1a", 0.4948, 0.5029, 0.5041], ["Zn", "1a", 0.1279, 0.0126, 0.349], ["Zn", "1a", 0.3078, 0.3087, 0.3108], ["Zn", "1a", 0.688, 0.6895, 0.6941], ["Zn", "1a", 0.9843, 0.6532, 0.8707], ["Ti", "1a", 0.01, 0.3563, 0.1354], ["Ti", "1a", 0.0739, 0.6456, 0.4805], ["Ti", "1a", 0.1495, 0.3123, 0.715], ["Ti", "1a", 0.2712, 0.8506, 0.7001], ["Ti", "1a", 0.2958, 0.7227, 0.1546], ["Ti", "1a", 0.3441, 0.1343, 0.0215], ["Ti", "1a", 0.35, 0.5282, 0.927], ["Ti", "1a", 0.4698, 0.0751, 0.6487], ["Ti", "1a", 0.5141, 0.9208, 0.3674], ["Ti", "1a", 0.6383, 0.4721, 0.0826], ["Ti", "1a", 0.6522, 0.8651, 0.9869], ["Ti", "1a", 0.6971, 0.2791, 0.8544], ["Ti", "1a", 0.717, 0.1509, 0.3103], ["Ti", "1a", 0.8433, 0.711, 0.2836], ["Ti", "1a", 0.8732, 0.9822, 0.6533], ["Ti", "1a", 0.9157, 0.3588, 0.5295], ["O", "1a", 0.053, 0.8638, 0.7607], ["O", "1a", 0.0653, 0.7164, 0.2428], ["O", "1a", 0.0824, 0.5347, 0.6975], ["O", "1a", 0.1338, 0.385, 0.4883], ["O", "1a", 0.1429, 0.5052, 0.0011], ["O", "1a", 0.1525, 0.2361, 0.9424], ["O", "1a", 0.2141, 0.2167, 0.2092], ["O", "1a", 0.2374, 0.9418, 0.1369], ["O", "1a", 0.2407, 0.0655, 0.722], ["O", "1a", 0.2811, 0.7565, 0.936], ["O", "1a", 0.2903, 0.6387, 0.3753], ["O", "1a", 0.3009, 0.9157, 0.4676], ["O", "1a", 0.3593, 0.6264, 0.7114], ["O", "1a", 0.3729, 0.2934, 0.6334], ["O", "1a", 0.3881, 0.4858, 0.14], ["O", "1a", 0.4566, 0.2978, 0.9243], ["O", "1a", 0.4813, 0.0139, 0.8636], ["O", "1a", 0.4825, 0.135, 0.3925], ["O", "1a", 0.5093, 0.9885, 0.1431], ["O", "1a", 0.5129, 0.864, 0.6138], ["O", "1a", 0.5407, 0.7004, 0.0807], ["O", "1a", 0.6094, 0.5124, 0.8677], ["O", "1a", 0.6228, 0.7073, 0.372], ["O", "1a", 0.6273, 0.3724, 0.3], ["O", "1a", 0.6974, 0.0805, 0.5434], ["O", "1a", 0.7004, 0.3711, 0.632], ["O", "1a", 0.7069, 0.2401, 0.0724], ["O", "1a", 0.7553, 0.0598, 0.8478], ["O", "1a", 0.7584, 0.932, 0.2915], ["O", "1a", 0.7721, 0.796, 0.7899], ["O", "1a", 0.8347, 0.7693, 0.0679], ["O", "1a", 0.8544, 0.4768, 0.0198], ["O", "1a", 0.861, 0.6111, 0.5167], ["O", "1a", 0.9174, 0.4585, 0.3034], ["O", "1a", 0.9294, 0.2824, 0.7657], ["O", "1a", 0.9348, 0.1595, 0.2285], ["O", "1a", 0.976, 0.1462, 0.5221], ["O", "1a", 0.9977, 0.8526, 0.5]], "relaxed_in": "r²SCAN", "starting_structure": "a calculated one from the Materials Project"}, "ground_state": {"method": "r²SCAN", "program": "our DFT code", "energy_above_hull_meV_per_atom": 12, "magnetic_order": "none"}, "run_times": {"this_property": ["Our DFT code, r²SCAN single point with Bader charges (60 atoms, 60 k-points): 63 s on 16 vCPUs (AMD EPYC)."]}}